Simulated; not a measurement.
{"material": "amorphous GeO₂", "defect": "Y in place of Ge", "method": "These results are calculated by density functional theory, in the hybrid HSE06 unless a key names another functional. The film is modelled by 6 periodic cells, with no surface, which were chosen from 11 for a low energy and a wide gap. First the learned potential PET-MAD-S 1.6 quenched them from the melt at about 60 K/ps, with springs to keep hot anions from pairing. r²SCAN then aged each by keeping whichever of over 100 local disturbances lowered it, and r²SCAN+rVV10 relaxed it to zero stress. Plain r²SCAN then relaxed its atoms once more. Each site is a random Ge atom of a cell. The film only relaxes about the defect, and isn't melted or annealed with it, so an impurity that was there during growth may be bonded otherwise. Our plane-wave PAW DFT code relaxed each charge at fixed volume and spin, first in r²SCAN (500 eV) from distorted starts and from the neighbouring charges' structures, and then in HSE06 (450 eV) from the best of those, at the k-point (¼, ¼, ¼), with Γ too for the band edges. Spin–orbit coupling and zero-point motion are left out. Charged cells have Kumagai and Oba's correction, and vertical levels that of Gake et al., both in our own code, with the film's dielectric constants from perturbation theory in r²SCAN, at Γ in one to three of its cells.", "known_error": "In our tests, mostly on vacancies, H and main-group guests in oxides and nitrides, a site's thermodynamic level in HSE06 moved by 0.05 eV in VASP at the same structures (root mean square), by 0.2 in a cell four times as large, and by 0.2 with 60% more starts, which moved a mean of six sites by 0.1. Most hardly moved, and a few by 1 eV or more. Those starts moved HSE06's vertical levels by 0.4 eV, and formation energies in both HSE06 and r²SCAN by 0.2, apart from two sites in Si₃N₄. Where we compared them, HSE06's gaps of such cells lay from about 1.5 eV under measured ones (SiO₂ and AlN) to about 1 over (Nb₂O₅), so whether a level near an edge is in a real film's gap isn't settled.", "check_against_measurements": "In HSE06, eleven vertical levels in amorphous oxides were 0.9 eV from measured absorption, photoemission and detrapping energies (root mean square), which misses our bar of 0.6, though an absorption also has the attraction that these leave out. The error in a change was 1.2 eV, against 2.1 for predicting none. HSE06's thermodynamic levels in two silicate glasses failed against redox potentials in melts: under 80% of pairs were in order, and changes were worse than predicting none. A melt compensates each charge and these cells don't, and the errors follow the defect's charge, by about 1 eV for each unit.", "definitions": "A level is the Fermi level at which two relaxed charges are equal in energy, whatever barrier lies between them. A vertical level keeps the atoms of its first charge, and has no attraction between electron and hole. Each method's edges are its own highest filled and lowest empty levels of the same cell with nothing added. They can be tail states, and they and the film's own traps can lie on the miscoordinated atoms that a fast quench leaves. U is the level at which a charge gains an electron less that at which it loses one. It is given only at sites where every carrier is on or beside the defect, and the spin on the Y changes in both steps with no bond between anions made or broken, so its mean needn't be the difference of the mean levels. A carrier counts as spread if under about half of it lies in a sphere of 15 atoms' volume. So small a cell can't hold a shallow, hydrogen-like state. A state with no unpaired electron is spin-restricted. Each method has its own state of each charge, which is the lowest that it found, except that one with a spread carrier has to be 0.7 eV lower to count, and one with a carrier trapped elsewhere 0.5 eV. Charges that weren't tried can be lower, as the film itself can trap further carriers. A bond is any contact within 0.45 Å of the covalent radii's sum that no third atom bridges at over 80°. Formation energies have the Fermi level at the method's own valence edge, and exchange atoms with hcp Y and Ge. They leave out what the glass itself gained, where undoing the defect shows a gain. If the Y held all the change, its formal valence would be the charge plus 4. An atom's spin or share is that in its Voronoi cell.", "charges_tried": ["0", "−1"], "site": "5 of 6", "place_angstrom": [8.91, 7.89, 9.43], "bonds_of_the_Ge_that_was_there_in_r2scan": "O at 1.74, O at 1.75, O at 1.75, O at 1.76 Å", "the_host_cells_atoms_by_number_of_bonds_in_r2scan": {"Ge": {"4": 36}, "O": {"2": 72}}, "structure_before_relaxing_made_from_the_r2scan_host": {"lattice_angstrom": [[12.326, -0.205, -0.277], [-0.206, 11.805, -0.128], [-0.279, -0.127, 11.4]], "positions_angstrom": {"Ge1": [4.34, 6.1, 3.84], "Ge2": [3.3, 0.14, 9.24], "Ge3": [2.19, 4.35, 8.9], "Ge4": [5.08, 2.06, 2.57], "Ge5": [4.16, 5.97, 7.0], "Ge6": [8.89, 7.92, 3.61], "Ge7": [11.45, 9.47, 8.55], "Ge8": [5.05, 1.23, 6.77], "Ge9": [4.36, 2.43, 10.8], "Ge10": [7.1, 5.72, 4.65], "Ge11": [1.97, 9.57, 7.82], "Ge12": [6.59, 3.94, 7.17], "Ge13": [1.63, 4.59, 3.51], "Ge14": [11.07, 9.94, 3.8], "Ge15": [0.25, 2.47, 1.56], "Ge16": [8.96, 4.91, 8.85], "Ge17": [4.72, 11.15, 3.91], "Ge18": [4.97, 8.71, 7.75], "Ge19": [1.49, 6.27, 11.2], "Ge20": [6.52, 8.93, 5.05], "Ge21": [4.21, 7.78, 1.2], "Ge22": [-0.07, 11.8, -0.16], "Ge23": [9.91, 2.14, 8.42], "Ge24": [1.78, 11.07, 4.94], "Ge25": [0.57, 1.84, 8.25], "Ge26": [-0.16, 6.57, 2.27], "Ge27": [1.33, 9.04, 0.97], "Ge28": [6.85, 10.15, 9.62], "Ge29": [10.08, 4.5, 0.68], "Ge30": [7.22, 1.48, 10.13], "Ge31": [10.77, -0.15, 6.56], "Ge32": [2.85, 2.35, 4.96], "Ge33": [10.52, 0.23, 1.87], "Ge34": [8.05, 2.21, 1.78], "Ge35": [7.4, 8.48, 0.58], "O36": [3.23, 10.33, 4.32], "O37": [3.37, 3.57, 9.93], "O38": [3.03, 5.42, 2.92], "O39": [0.95, 1.52, 0.26], "O40": [9.11, 6.57, 8.31], "O41": [0.83, 5.72, 1.1], "O42": [0.9, 7.92, 10.92], "O43": [11.26, 3.22, 0.68], "O44": [4.82, 0.31, 2.57], "O45": [10.51, 10.1, 7.22], "O46": [8.13, 7.38, 10.91], "O47": [8.25, 8.95, 4.89], "O48": [11.92, 1.11, 2.44], "O49": [7.26, 4.5, 8.68], "O50": [7.61, 4.64, 5.91], "O51": [4.96, 4.43, 6.87], "O52": [0.27, 5.69, 3.72], "O53": [1.84, 3.76, 5.03], "O54": [7.19, -0.01, 9.24], "O55": [3.48, 6.52, 0.2], "O56": [4.59, 0.12, 8.04], "O57": [5.86, 2.55, 9.88], "O58": [3.05, 9.11, 1.33], "O59": [0.45, 8.76, 8.11], "O60": [2.81, 5.73, 8.04], "O61": [5.49, 0.42, 5.3], "O62": [8.57, 6.21, 3.86], "O63": [5.26, 9.51, 9.26], "O64": [1.95, 0.91, 4.52], "O65": [11.51, 1.82, 9.05], "O66": [6.77, 2.4, 2.94], "O67": [8.04, 8.41, 2.18], "O68": [6.19, 7.2, 5.11], "O69": [1.93, 1.17, 9.05], "O70": [0.47, 10.14, 4.3], "O71": [5.85, 9.59, 6.51], "O72": [3.6, 6.4, 5.4], "O73": [4.69, 7.49, 2.85], "O74": [10.52, 8.55, 9.69], "O75": [5.76, 5.04, 3.75], "O76": [10.76, 0.04, 0.12], "O77": [9.85, 3.79, 7.83], "O78": [0.74, 10.65, 0.89], "O79": [4.7, 2.92, 1.1], "O80": [6.48, 2.19, 7.13], "O81": [3.96, 0.72, 10.73], "O82": [5.35, 7.01, 7.78], "O83": [0.32, 8.25, 2.21], "O84": [8.77, 2.19, 9.74], "O85": [7.5, 10.12, -0.07], "O86": [5.73, 8.04, 0.39], "O87": [-0.04, 0.96, 6.87], "O88": [5.91, 9.89, 3.72], "O89": [9.18, 1.11, 2.51], "O90": [10.6, 8.24, 3.83], "O91": [9.54, 0.94, 7.18], "O92": [7.43, 1.29, 0.43], "O93": [7.95, 9.15, 8.67], "O94": [2.52, 10.31, 9.31], "O95": [3.27, 8.54, 7.31], "O96": [9.59, 4.95, 10.46], "O97": [1.19, 3.42, 7.83], "O98": [1.78, 10.89, 6.68], "O99": [1.07, 5.17, 9.96], "O100": [1.54, 3.29, 2.34], "O101": [10.51, 5.95, 1.6], "O102": [3.54, 2.09, 6.54], "O103": [10.4, 10.38, 2.26], "O104": [-0.26, 11.12, 9.6], "O105": [10.32, 11.2, 4.77], "O106": [8.61, 3.82, 1.36], "O107": [4.12, 2.75, 3.84], "Y108": [8.91, 7.89, 9.43]}}, "gap_in_hse06_ev": 5.19, "gap_in_r2scan_ev": 3.9, "levels": [{"charges": "0/−1", "above_valence_edge_in_hse06_ev": 1.83, "below_conduction_edge_in_hse06_ev": 3.36, "above_valence_edge_in_r2scan_ev": 1.05, "notes_on_hse06": ["Here the spin changes on the atoms beside the Y, and hardly on the Y itself."]}], "vertical_levels": [{"from_charge": "0", "to_charge": "−1", "above_valence_edge_in_hse06_ev": 3.62, "below_conduction_edge_in_hse06_ev": 1.57}, {"from_charge": "−1", "to_charge": "0", "above_valence_edge_in_hse06_ev": 0.67, "below_conduction_edge_in_hse06_ev": 4.53}], "states_in_hse06": [{"charge": "0", "unpaired_electrons": 1, "carriers": "on or beside the defect", "lowest_of_the_charges_tried_at_fermi_levels": "below 1.83 eV", "formation_energy_in_r2scan_ev": -1.93, "bonds_of_the_added_Y": "O at 2.10, O at 2.11, O at 2.12, O at 2.39, O at 2.40 Å", "atoms_with_most_spin": [{"atom": "O93", "spin": 0.87, "from_the_added_atom_angstrom": 2.4, "bonds": "Ge at 1.81, Y at 2.40 Å"}], "unpaired_electrons_tried_in_either_method": [1], "starts": {"HSE06": 3, "r²SCAN": 9}, "largest_force_ev_per_angstrom": 0.031, "relaxed_positions_of_atoms_that_moved_over_0.15_angstrom": {"Ge6": [8.85, 8.03, 3.72], "Ge12": [6.59, 3.89, 7.01], "Ge15": [0.23, 2.53, 1.43], "Ge16": [9.0, 4.83, 8.54], "Ge18": [5.02, 8.63, 7.88], "Ge19": [1.61, 6.42, 11.22], "Ge21": [4.08, 8.02, 1.38], "Ge27": [1.13, 9.1, 1.02], "Ge28": [6.95, 10.17, 9.78], "Ge29": [10.05, 4.44, 0.51], "Ge35": [7.17, 8.7, 0.88], "O40": [9.27, 6.47, 8.2], "O41": [1.0, 5.88, 1.16], "O43": [11.41, 3.39, 0.38], "O46": [7.46, 7.28, 11.33], "O47": [8.26, 8.92, 5.11], "O48": [11.78, 1.33, 2.35], "O49": [7.31, 4.4, 8.5], "O50": [7.62, 4.58, 5.76], "O52": [0.11, 5.62, 3.61], "O55": [3.58, 6.79, 0.22], "O58": [2.73, 9.09, 1.7], "O62": [8.5, 6.31, 3.76], "O63": [5.45, 9.35, 9.39], "O67": [8.04, 8.77, 2.38], "O69": [2.0, 1.24, 8.94], "O71": [5.9, 9.55, 6.68], "O74": [10.64, 8.84, 9.85], "O77": [9.91, 3.6, 7.71], "O83": [-0.01, 8.3, 2.11], "O85": [7.64, 10.21, 0.06], "O86": [5.44, 8.93, 0.84], "O89": [9.08, 0.95, 2.44], "O91": [9.52, 0.79, 7.22], "O93": [8.15, 9.13, 8.93], "O96": [9.37, 4.96, 10.33], "O97": [1.08, 3.48, 7.94], "O99": [1.13, 5.32, 10.0], "O101": [10.51, 6.0, 1.23], "O103": [10.56, 10.42, 2.21], "O104": [-0.16, 11.22, 9.5], "O106": [8.75, 3.71, 1.39], "Y108": [9.2, 7.33, 10.14]}}, {"charge": "−1", "unpaired_electrons": 0, "lowest_of_the_charges_tried_at_fermi_levels": "above 1.83 eV", "formation_energy_in_r2scan_ev": -0.88, "correction_included_in_hse06_ev": 0.23, "bonds_of_the_added_Y": "O at 2.12, O at 2.12, O at 2.14, O at 2.15, O at 2.66 Å", "unpaired_electrons_tried_in_either_method": [0], "starts": {"HSE06": 1, "r²SCAN": 7}, "largest_force_ev_per_angstrom": 0.028, "relaxed_positions_of_atoms_that_moved_over_0.15_angstrom": {"Ge15": [0.22, 2.55, 1.43], "Ge16": [9.13, 4.77, 8.52], "Ge18": [5.03, 8.69, 7.89], "Ge19": [1.62, 6.38, 11.25], "Ge21": [4.11, 7.98, 1.39], "Ge23": [9.91, 1.91, 8.5], "Ge27": [1.17, 9.07, 1.03], "Ge29": [10.05, 4.49, 0.47], "Ge31": [10.83, -0.28, 6.61], "Ge35": [7.23, 8.64, 0.77], "O40": [9.39, 6.34, 7.96], "O41": [0.97, 5.85, 1.16], "O43": [11.37, 3.36, 0.38], "O45": [10.71, 9.95, 7.19], "O46": [7.55, 7.19, 11.28], "O47": [8.24, 8.93, 5.06], "O48": [11.8, 1.34, 2.37], "O49": [7.42, 4.37, 8.52], "O50": [7.63, 4.56, 5.76], "O55": [3.58, 6.71, 0.28], "O58": [2.79, 9.08, 1.68], "O62": [8.49, 6.32, 3.75], "O65": [11.52, 1.69, 9.14], "O67": [8.04, 8.76, 2.32], "O74": [10.72, 8.63, 9.85], "O77": [9.97, 3.47, 7.72], "O83": [0.04, 8.28, 2.13], "O86": [5.49, 8.81, 0.79], "O91": [9.54, 0.65, 7.34], "O96": [9.47, 5.02, 10.28], "O97": [1.08, 3.45, 7.96], "O99": [1.16, 5.28, 10.02], "O101": [10.49, 5.92, 1.39], "O106": [8.7, 3.73, 1.28], "Y108": [8.91, 7.55, 9.65]}}]}